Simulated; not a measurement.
{"formula": "RbCuMnSe2S", "space_group": "P2_1/m", "property": "relaxed structure and formation energy", "method": {"name": "r²SCAN", "program": "dft", "known_error": "On magnetic metals in our tests, it missed measured formation enthalpies by 0.08 eV per atom and volumes by 2% on average. Its competing phases and elements may have used any of our builds. Put on one zero, their energies agreed within 0.13 meV per atom in nine of ten, but about one magnetic run in fifty ended in another state."}, "notes": ["The hull is built from a list of measured and predicted phases of these elements, in the same method. Most of those were relaxed by a learned potential and then loosely by DFT, which in a few left the potential's cell as it was.", "In our tests the cohesive energies of 22 transition metals missed by 0.4 eV per atom on average, and a compound carries its elements' errors in proportion.", "The states at the Fermi level are averaged over about 0.1 eV.", "A label such as Se1 counts that element's sites, in the structure's order.", "Our list of phases has no other structure of this formula, so none was compared.", "Without a U, r²SCAN can turn an insulating sulfide or selenide with moments into a metal, as r²SCAN did GaV₄S₈ in our tests, though most such metals had no gap in HSE06 either.", "r²SCAN can give a metal moments that are too large, or that the real one lacks, and can choose the wrong order."], "values": {"formation_energy_eV_per_atom": -0.819, "energy_above_hull_meV_per_atom": 36, "cohesive_energy_eV_per_atom": 3.47, "band_gap_eV": 0.0, "states_at_fermi_level_per_eV_per_atom": 0.32, "unenhanced_sommerfeld_coefficient_mJ_per_K2_per_mol_of_atoms": 0.75, "density_g_per_cm3": 4.64, "volume_Å3_per_atom": 23.49, "magnetic_order": "ferromagnetic", "kind_of_order_is_decided_in_this_method": true, "net_moment_μB_per_formula_unit": 3.02, "dimensions_of_bonding": 3, "is_polar": false, "nearest_neighbours_Å": {"Cu–S": 2.31, "Mn–S": 2.38, "Cu–Se": 2.42, "Mn–Se": 2.53, "Rb–S": 3.34}, "neighbours": {"Rb": "2 S at 3.34 Å and 5 Se (4 at 3.50 and 1 at 3.51 Å)", "Cu": "3 S (2 at 2.31 and 1 at 2.38 Å), 1 Se at 2.42 Å and 2 Cu at 2.56 Å [CuS₃Se tetrahedron, angles 103 to 114°]", "Mn": "1 S at 2.38 Å and 5 Se (1 at 2.53, 2 at 2.55 and 2 at 2.56 Å) [MnSSe₅ octahedron, angles 83 to 97°]", "Se1": "1 Cu at 2.42 Å, 2 Mn at 2.56 Å and 3 Rb (2 at 3.50 and 1 at 3.51 Å)", "Se2": "3 Mn (1 at 2.53 and 2 at 2.55 Å) and 2 Rb at 3.50 Å", "S": "3 Cu (2 at 2.31 and 1 at 2.38 Å), 1 Mn at 2.38 Å and 2 Rb at 3.34 Å"}, "shortest_distances_of_other_pairs_Å": {"Cu–Mn": 3.1, "Rb–Cu": 3.7, "Rb–Rb": 3.78, "Mn–Mn": 3.78}, "lowest_mixture_of_other_formulas": [{"formula": "RbCu2Se2", "space_group": "I4/mmm", "share_of_atoms": 0.27, "formation_energy_eV_per_atom": -0.65, "structure_is_by_analogy": true}, {"formula": "RbCuSe4", "space_group": "P2_12_12_1", "share_of_atoms": 0.206, "formation_energy_eV_per_atom": -0.493, "structure_is_from": "the Materials Project"}, {"formula": "Rb2Mn3Se4", "space_group": "Ibam", "share_of_atoms": 0.199, "formation_energy_eV_per_atom": -1.211, "structure_is_from": "the Materials Project"}, {"formula": "CuMn2S4", "space_group": "Fd-3m", "share_of_atoms": 0.172, "formation_energy_eV_per_atom": -0.788, "structure_is_by_analogy": true}, {"formula": "Rb2Mn3S4", "space_group": "Ibam", "share_of_atoms": 0.154, "formation_energy_eV_per_atom": -1.313, "structure_is_from": "the Materials Project"}], "energy_above_that_mixture_meV_per_atom": 36}, "structure": {"cell": {"a": 8.79, "b": 3.775, "c": 9.269, "beta": 113.59}, "sites": [["Rb", "2e", 0.268, 0.25, 0.2216], ["Cu", "2e", 0.4243, 0.25, 0.9056], ["Mn", "2e", 0.8175, 0.25, 0.3472], ["Se", "2e", 0.3663, 0.25, 0.6276], ["Se", "2e", 0.9827, 0.25, 0.6425], ["S", "2e", 0.7136, 0.25, 0.0677]], "relaxed_in": "r²SCAN", "before_relaxation": {"source": "a calculated one from the Open Quantum Materials Database", "space_group": "P2_1/m", "cell": {"a": 8.471, "b": 3.779, "c": 9.557, "beta": 114.57}, "sites": [["Rb", "2e", 0.2495, 0.25, 0.2071], ["Cu", "2e", 0.4202, 0.25, 0.9027], ["Mn", "2e", 0.8134, 0.25, 0.341], ["Se", "2e", 0.3736, 0.25, 0.6336], ["Se", "2e", 0.9759, 0.25, 0.6303], ["S", "2e", 0.7273, 0.25, 0.0736]]}}, "notes_on_the_results": {"notes": ["DFT reaches this structure both by itself and after a learned potential has taken the relaxation's first steps. No distortion of lower symmetry was looked for, except any that an order of spins or orbitals brings, so the crystal may be unstable against one.", "Through its 1 Se and 3 S, Cu shares edges with 2 Cu and 2 Mn, and corners with 2 Cu (Cu–S–Cu 110°) and 1 Mn. Through its 5 Se and 1 S, Mn shares edges with 2 Cu and 4 Mn, and a corner with 1 Cu. That count leaves out Rb.", "The formation energy is relative to bcc Rb, fcc Cu, antiferromagnetic δ-Mn (lower in r²SCAN than its usual form), trigonal Se and orthorhombic S₈."]}, "run_times": {"relaxation_and_ground_state": ["The learned potential PET-OMat, first guess at the structure, which DFT may not use (12 atoms): 10 s on 4 vCPUs (Intel Xeon).", "r²SCAN single point, 2 runs (12 atoms, 36 k-points, spin-polarised): 21 to 22 s each on 4 vCPUs (Intel Xeon).", "r²SCAN single point, 16 runs (spin-polarised): from 12 s (12 atoms, 120 k-points, light settings) to 2.5 min (24 atoms, 216 k-points) on 16 vCPUs (Intel Xeon), summing to 14 min.", "r²SCAN relaxation, 3 runs (spin-polarised): from 35 s (12 atoms, 60 k-points, 5 steps) to 3.5 min (24 atoms, 216 k-points, 4 steps) on 16 vCPUs (Intel Xeon), summing to 4.8 min.", "r²SCAN single point with band energies, 2 runs (12 atoms, 432 k-points, spin-polarised): 64 s (bands at 232 k-points) and 72 s (bands at 20 k-points) on 16 vCPUs (Intel Xeon).", "Together these used 5.7 vCPU-hours."]}}